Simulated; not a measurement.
{"formula": "Dy2OS2", "space_group": "Pnma", "property": "point defect", "of": {"defect": "interstitial H"}, "method": {"name": "DD-RSH-CAM supercell at one k-point, with the atoms held where r²SCAN left them after a search in PBEsol, and corrected for its size", "program": "VASP 6.6.1, with our DFT code for the band gap and the permittivities, and pydefect 0.10.1 for the correction", "known_error": "Hydrogen's levels were 0.13 eV from measured ones on average in eight semiconductors, though in wide gaps it came out deep where a shallow state is also seen."}, "notes": ["Charges from +1 to −1 were calculated, in a supercell of 80 atoms whose images lie 10.1 Å apart. There, at one mean-value k-point, away from Γ, VASP relaxed eleven defect structures with PBEsol, and then, with r²SCAN, the best at each charge that the defect held. A relaxation stops, often at its first step in the second functional, once it is predicted to gain under 4 meV more in the first or 8 meV in the second, and that gain is counted. One that runs out of steps may have up to 50 meV left. The size correction (after Kumagai and Oba) uses a static permittivity of 15.3 to 18.1 by axis.", "Only its likeliest places were calculated, so a lower one may have been missed. Only the nearest neighbours are listed, so longer bonds may be left out.", "In our tests on nine oxides of Zn, Cd or main-group metals, DD-RSH-CAM's gap was always wider than the measured one, by 0.7 eV on average. So this gap may be too wide, and levels may lie nearer one edge or both than is given.", "The remaining notes are on the crystal's structure and ground state.", "Dy is calculated as trivalent, with its 4f electrons held in the core, so their moment and levels are left out. Its PAW file is pslibrary's, regenerated with an added f projector that was set by agreement with VASP.", "The gap in r²SCAN is usually too narrow, but the 4f levels that are left out, above all Pr's and Tb's, can really lie inside a wide gap, and make the real one narrower still."], "caution": "Some of these results are doubtful; see the notes after them.", "structure": {"cell": {"a": 15.536, "b": 3.796, "c": 6.727}, "sites": [["Dy", "4c", 0.0408, 0.25, 0.2054], ["Dy", "4c", 0.1645, 0.25, 0.7557], ["O", "4c", 0.0307, 0.25, 0.8689], ["S", "4c", 0.3187, 0.25, 0.5454], ["S", "4c", 0.4004, 0.25, 0.0133]], "relaxed_in": "r²SCAN", "starting_structure": "a measured one from the Crystallography Open Database"}, "values": {"host_band_gap_eV": 3.59, "stable_charges": [1, -1], "transition_levels": [{"charges": "+1/-1", "above_valence_band_eV": 2.48, "below_conduction_band_eV": 1.12}]}, "ground_state": {"method": "r²SCAN", "program": "our DFT code", "energy_above_hull_meV_per_atom": 12, "magnetic_order_without_4f_moments": "none"}, "notes_on_the_results": {"notes": ["VASP then ran DD-RSH-CAM on four of the defect's structures and on the perfect cell, with the atoms held. Those are the states that were stable in r²SCAN or might become so, and the hybrid hasn't tested any other charge. The valence-band top is the perfect cell's highest level, moved by r²SCAN's step from its k-point to the true top, and the gap of 3.6 eV is DD-RSH-CAM's by our DFT code. The 4f electrons of Dy are held in the core, so any band edge, level or trapping that they would bring is left out. DD-RSH-CAM's share of exact exchange falls from 100% at short range to 18% at long range, which is the inverse of the crystal's electronic permittivity, and is half way between at 0.4 Å.", "As the Fermi level rises through the gap, the defect's charge goes from +1 to −1. (+1/−1) lies 2.48 eV above the valence-band top and 1.12 eV below the conduction-band bottom. It takes more than one electron at once (negative U), and there the charge 0 lies 0.89 eV higher.", "Counting from the valence-band top, the study from r²SCAN's energies, in HSE06's gap of 3.1 eV, has (+1/−1) at 2.03 eV. That puts (+1/−1) 1.10 eV below HSE06's conduction-band bottom.", "At a charge of +1, it has 1 O at 0.99 Å. At a charge of −1, it has 2 Dy at 2.05 Å.", "Another form of this crystal is 3 meV per atom lower, so this one may be unstable to a distortion that this supercell can't hold."]}, "run_times": {"this_property": ["Our DFT code, r²SCAN DFPT permittivity and Born charges with their ground state (20 atoms, 40 k-points, 384-point k-mesh for the field's response in a reduced basis): 9.8 min on 16 vCPUs (Intel Xeon).", "Our DFT code, RPA@r²SCAN dielectric matrix at one q-point with its ground state (20 atoms, 2 k-points, 1,655 empty bands, 150 eV screening cutoff): 70 s on 16 vCPUs (Intel Xeon).", "Our DFT code, DD-RSH-CAM single point (20 atoms, 24 k-points): 2.7 min on 16 vCPUs (Intel Xeon).", "Our DFT code, r²SCAN single point (20 atoms, 24 k-points): 19 s on 4 vCPUs (Intel Xeon).", "Our DFT code, HSE06 single point (20 atoms, 24 k-points): 2.0 min on 16 vCPUs (AMD EPYC).", "Our DFT code, r²SCAN single point with band energies (20 atoms, 64 k-points, bands at 4 k-points): 28 s on 4 vCPUs (Intel Xeon).", "Our DFT code, r²SCAN DFPT Γ-point phonons, permittivity and Born charges with their ground state (20 atoms, 40 k-points, 384-point k-mesh for the field's response in a reduced basis): 12 min on 16 vCPUs (AMD EPYC).", "pydefect, finite-size charge corrections, 18 runs: 1 to 4 s each on 4 vCPUs, summing to 42 s.", "Its runs, timed or not, include those on the perfect crystal, and the semilocal search for the defect's structures."]}}